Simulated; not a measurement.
{"formula": "ZnAl2O4", "space_group": "Fd-3m", "property": "the volume at which its energy is least, and the bulk modulus", "method": {"name": "AFQMC on the volume, starting from the crystal as relaxed in r²SCAN", "program": "Our DFT code; VASP 6.6.1", "by_quantity": ["bulk modulus: AFQMC, under hydrostatic pressure; in a supercell of 14 atoms, carried to the infinite crystal by the RPA", "volume: AFQMC; in a supercell of 14 atoms, carried to the infinite crystal by the RPA"], "in_general": "Auxiliary-field quantum Monte Carlo (AFQMC), without a constraint, in a supercell of up to 168 electrons, carried to the infinite crystal by Hartree–Fock and the random-phase approximation (RPA). It takes three volumes, without vibrations. For twelve simple crystals its volumes lay 0.9% above the measurements in Goldzak et al. (2022) on average, and r²SCAN's 1.2%. Its bulk moduli missed by 2% (at most 8%), and r²SCAN's by 3%. Our DFT code does the random walk, with harder atomic datasets than a ground state's, at their own cutoff. VASP gives Hartree–Fock and the RPA. Our own scripts choose the supercells, extrapolate in the basis and the k-mesh, and add the parts.", "caveats": ["Our DFT code calculated the energy by auxiliary-field quantum Monte Carlo (AFQMC) at 8.52, 9.42 and 10.41 Å³ per atom, in a supercell of 14 atoms at one k-point, with a basis made from PBEsol's orbitals. VASP carried it to the infinite crystal by the random-phase approximation (RPA) on Hartree–Fock orbitals. At each volume, r²SCAN relaxed the atoms.", "The errors are judged from the walk's noise, and from our tests on other crystals against measurements and in larger supercells.", "Correlation in the outer cores of Al and As is left out here, and in tests with the RPA that omission enlarged three compounds' volumes by 0.7 to 2.5%."]}, "notes": ["Our DFT code calculated the energy by auxiliary-field quantum Monte Carlo (AFQMC) at 8.52, 9.42 and 10.41 Å³ per atom, in a supercell of 14 atoms at one k-point, with a basis made from PBEsol's orbitals. VASP carried it to the infinite crystal by the random-phase approximation (RPA) on Hartree–Fock orbitals. At each volume, r²SCAN relaxed the atoms.", "The errors are judged from the walk's noise, and from our tests on other crystals against measurements and in larger supercells. The curve's shape is r²SCAN's: the volume takes only its slope from AFQMC, and the bulk modulus its curvature too."], "structure": {"origin_choice": 2, "cell": {"a": 8.079}, "sites": [["Zn", "8a", 0.125, 0.125, 0.125], ["Al", "16d", 0.5, 0.5, 0.5], ["O", "32e", 0.2641, 0.2641, 0.2641]], "relaxed_in": "r²SCAN", "starting_structure": "a measured one from the Crystallography Open Database"}, "values": {"volume_by_AFQMC_in_Å³_per_atom": 9.49, "correction_by_AFQMC_to_the_volume_in_%": 0.7, "bulk_modulus_by_AFQMC_in_GPa": 226}, "notes_on_the_results": {"notes": ["Volume by AFQMC: 9.49 ± 0.10 Å³ per atom, with the atoms at rest, which is 0.7% larger than r²SCAN's 9.42. That makes a = 8.100 ± 0.028 Å. The difference is no more than the error, so it doesn't settle which volume is the larger.", "Bulk modulus by AFQMC: 226 ± 15 GPa, at that volume. On the same path r²SCAN gives 212 GPa, at its own volume.", "From the smallest volume to the largest, AFQMC's energy changes by −28 meV per atom, and r²SCAN's by −9. Of AFQMC's, Hartree–Fock gives 5, the RPA's correlation 16 and the walk −49.", "Found in the same way, and set against r²SCAN's, the volume with Hartree–Fock alone is about 1% smaller, and with the RPA on Hartree–Fock orbitals it is about 1% smaller."], "on_the_method": {"uncertainty_of_the_calculation": {"bulk modulus": "15 GPa", "volume": "0.1 Å³ per atom"}}}, "run_times": {"this_calculation": ["Our DFT code, PBEsol ground state (14 atoms, 3×3×3 k-mesh): 2 s on 4 vCPUs (Intel Xeon).", "Our DFT code, r²SCAN relaxation in a fixed cell, 2 runs (14 atoms, 7×7×7 k-mesh): 13 s (1 step) and 19 s (3 steps) on 4 vCPUs (AMD EPYC).", "Our DFT code, r²SCAN relaxation in a fixed cell (14 atoms, 7×7×7 k-mesh, 3 steps): 13 s on 16 vCPUs (Intel Xeon).", "Our DFT code, free-projection AFQMC energy with its PBEsol orbitals, 3 runs (14 atoms, 1 k-point, 84 correlated electrons, 273 orbitals): from 12 min to 26 min (both of those: statistical error of 0.8 meV per atom) on 32 vCPUs (AMD EPYC), summing to 52 min."]}}